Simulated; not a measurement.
{"fragment": "SiCl3", "formula": "SiCl3", "face": "Rh(211)", "about": "Part of a network of reactions for the thermal atomic layer deposition of Rh on itself. The slab was cut from the crystal at rev-vdW-DF2's lattice (a = 3.811 Å), and is 8.4 Å thick, with its lowest 50% of atoms held. It has (111) terraces three atoms wide, between (100) steps. In rev-vdW-DF2's tests of this slab with Cl, CO and an adatom, a finer k-mesh than the energies' moved an energy of adsorption by up to 0.02 eV (1.3%), a wider cell (where the site was the same) by 0.006 eV (0.4%), and more held layers by 0.03 eV (1.7%), where the percentages are of those energies' mean size. The clean slab has no moment in rev-vdW-DF2, but r²SCAN+rVV10 has a magnetic state that is 2 meV an atom lower, which isn't used.", "method": "Plane-wave PAW DFT. rev-vdW-DF2 made the structures and vibrations, from starts that learned potentials proposed, and r²SCAN+rVV10, optB88-vdW and RPBE are single points on those structures. optB88-vdW is close kin to rev-vdW-DF2, so their agreement shows little, and RPBE has no dispersion, so it binds large fragments too weakly. A star marks what is adsorbed. Each fragment is alone in its cell on a clean face, where a film that grows is crowded and rough. Energies are electronic, with no zero-point energy unless they say so. The slab is Rh72, with its lowest 36 atoms held, in a cell of 1.07 nm² by 25 Å, with a dipole correction. Its k-mesh is 2×2 shifted for structures and 3×3 for energies, which are extrapolated from a Gaussian smearing of 0.2 eV. Each energy had a search for lower electronic states. rev-vdW-DF2's also tested for a magnet, and the other methods have spin only where it found one. Free molecules and solids were relaxed in rev-vdW-DF2 too, in cells and meshes of their own, and each method has one cutoff for them and the slab. Atoms count as bonded within 1.22 times the sum of their covalent radii plus 0.1 Å, and hollows of different stacking aren't told apart. Wavenumbers are with the slab held still, so by the reduced mass the stretch of a bond to one of its atoms is too low, by up to about half where that atom is much the lighter.", "search": "The learned potential PET-MAD relaxed 112 starts, which were made by docking it at random sites. It then tried 64 changes to the lowest. Another learned potential relaxed 144 more starts. DFT relaxed 5 of the proposed structures.", "known_errors": ["Against 9 binding energies of H, O and small molecules on Ru, Rh and Ir, derived from measurements, the mean absolute error was 0.33 eV (29% of the mean size) in rev-vdW-DF2, 0.49 (43%) in r²SCAN+rVV10, 0.33 (29%) in optB88-vdW and 0.29 (25%) in RPBE. In rev-vdW-DF2, all of them were too strong. RPBE's error is mostly that of NH₃ and two alkanes, which it binds too weakly or not at all. In rev-vdW-DF2, 7 differences between them of over 0.2 eV (0.61 on average) were 25% off, and 100% had the right sign. So rev-vdW-DF2 missed our pass mark (0.2 eV and 25%, with differences under 50% off and 85% right in sign). Trends between faces are barely tested. No measured case had a halogen, a precursor or a large ligand, or was on Mo or a compound.", "A random 75 early fragments were searched again, about three times as hard and from another seed. In rev-vdW-DF2 that found a state over 0.1 eV lower (3% of a mean formation energy) in 6 of them, by at most 0.8 eV. The larger ones among them had had about 50 to 65 starts on PET-MAD, where later ones have 112."], "first_starts_that_became_something_else_on_PET-MAD": {"SiCl* + 2 Cl*": 49, "SiCl2* + Cl*": 27}, "formation_energy_eV": {"reaction": "3 HCl(g) + SiH4(g) → SiCl3* + 3.5 H2(g)", "rev-vdW-DF2": -4.56, "r²SCAN+rVV10": -5.05, "optB88-vdW": -4.55, "RPBE": -2.86, "range": "2.19 eV, 51% of their mean size (0.50 eV without RPBE)", "signs": "agree"}, "in_rev-vdW-DF2": {"bonded": "Cl to 1 Rh (×3); Si to 2 Rh", "bonds_to_the_slab_Å": {"Cl1–Rh(s)": [2.6], "Si2–Rh(s)": [2.31, 2.39], "Cl3–Rh(s)": [2.52], "Cl4–Rh(s)": [2.6]}, "own_bonds_Å": {"Cl1–Si2": 2.15, "Si2–Cl3": 2.25, "Si2–Cl4": 2.15}, "bader_charge_e": 0.04, "bader_charges_e": {"Cl1": -0.65, "Si2": 1.93, "Cl3": -0.59, "Cl4": -0.65}, "work_function_eV": {"clean": 5.15, "with_it": 5.16}, "d_band_centre_of_the_bonded_atoms_when_clean_eV": -1.8, "largest_move_of_a_slab_atom_Å": 0.1, "wavenumbers_cm-1": "40 47 73 98 118 151 155 160 246 348 399 434", "poses_and_their_eV_above_it_on_the_structures_mesh": [["Cl to 1 Rh (×3); Si to 2 Rh", 0.0], ["Cl to 1 Rh (×2); Si to 3 Rh", 0.07], ["Si to 1 Rh; Cl to 1 Rh (×2)", 0.11]], "structure_Å": "Cl1 0.00 0.00 1.73; Si2 -2.00 0.11 0.94; Cl3 -3.02 -1.14 2.51; Cl4 -2.51 2.05 1.73; Rh(s) 0.48 0.96 -0.64; Rh(s) -1.98 0.15 -1.36; Rh(s) -3.41 -1.61 0.06; Rh(s) -1.67 2.72 -0.64"}, "doubts": ["Some of these results are doubtful; see the notes after them."], "notes_on_the_results": {"doubts": ["In DFT 2 of its 5 starts didn't stay whole, and the lowest of those became SiCl* + 2 Cl*, so this minimum may be a high and short-lived one, whose energy is no guide to how strongly the face binds it."]}, "run_times": ["a search for a fragment's poses with the learned potential PET-MAD (76 atoms): 616 s on 16 vCPUs (Intel Xeon).", "relaxations with a learned potential, and not DFT (76 atoms): 30 s on one shared H100.", "rev-vdW-DF2 relaxation of a slab, 6 runs (72 to 76 atoms): 34 to 477 s each on 16 vCPUs (AMD EPYC, Intel Xeon).", "rev-vdW-DF2 single point on a slab, with a search for lower electronic states, 4 runs (72 to 76 atoms): 25 to 373 s each on 16 vCPUs (AMD EPYC).", "r²SCAN+rVV10 single point on a slab, with a search for lower electronic states, 2 runs (72 to 76 atoms): 122 to 159 s each on 16 vCPUs (AMD EPYC).", "optB88-vdW single point on a slab, with a search for lower electronic states, 2 runs (72 to 76 atoms): 38 to 42 s each on 16 vCPUs (AMD EPYC).", "RPBE single point on a slab, with a search for lower electronic states, 2 runs (72 to 76 atoms): 29 to 41 s each on 16 vCPUs (AMD EPYC).", "rev-vdW-DF2 force constants of an adsorbate by finite differences in the DFT code (76 atoms): 420 s on 16 vCPUs (AMD EPYC)."]}